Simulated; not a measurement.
{"formula": "Ca2AuGa7", "space_group": "P-4m2", "property": "orbital make-up of the electronic states", "method": {"name": "r²SCAN, with Löwdin's projections of the states", "program": "our DFT code", "known_error": "In our tests on 61 crystals, our DFT code and VASP agreed within 0.05 eV on a centre and 1 point on a share nine times in ten, but another choice of orbitals often changes a share by 10 to 60% of itself, and typically moves a centre by 0.1 eV, or by 0.3 for an early metal's d and 0.7 for a metal's p."}, "notes": ["Our DFT code projects the states on free atoms' orbitals, made orthogonal by Löwdin's method, and our own script averages over energy, so counts and shares are approximate.", "A shell's centre is the mean energy of the middle 80% of its filled states, over all its element's atoms, and its marks are the means around their 10% and 90% points. Its count includes its share of the bonds, so a formally empty shell has one too.", "Energies are from the Fermi level, and states are counted down to −12 eV, or −17 for Ga 4s and Ga 4p. A shell may have gaps between its marks, so its centre is a mean and needn't be a level. Weight in a distant band can pull a mark far out, and the centre too.", "Densities of states are of both spins, and are converged to about 5%, except beside narrow peaks and in dips. Those at the Fermi level are averaged over about 0.1 eV, so beside a steep edge they take in its tail.", "The rest of the states lies in shells that aren't named, such as most elements' outer s, or in no orbital, as between the atoms. Most metals' empty p shells aren't projected on, so their neighbours' counts and shares take in part of that weight.", "The empty d shell of Ca is projected on for the shares, and not for the counts.", "The d shell of Ca is wide enough to take in part of the neighbours' states, so its weight at the Fermi level can be too high.", "These states are calculated without spin–orbit coupling, which would split Au 5d."], "structure": {"cell": {"a": 4.258, "c": 10.882}, "sites": [["Ca", "2g", 0, 0.5, 0.2455], ["Au", "1a", 0, 0, 0], ["Ga", "1b", 0.5, 0.5, 0], ["Ga", "1c", 0.5, 0.5, 0.5], ["Ga", "1d", 0, 0, 0.5], ["Ga", "2g", 0, 0.5, 0.6364], ["Ga", "2g", 0, 0.5, 0.8625]], "relaxed_in": "r²SCAN", "starting_structure": "a calculated one from the Alexandria database"}, "values": {"filled_shells": {"Au 5d": {"electrons_per_atom": 9.6, "centre_eV": -5.18, "lower_mark_eV": -6.4, "upper_mark_eV": -3.5}, "Ga 4s": {"electrons_per_atom": 1.1, "centre_eV": -6.85, "lower_mark_eV": -10.2, "upper_mark_eV": -2.2}, "Ga 4p": {"electrons_per_atom": 2.4, "centre_eV": -3.57, "lower_mark_eV": -8.4, "upper_mark_eV": -0.8}}, "states_at_the_fermi_level_per_eV_per_atom": 0.21, "mean_states_per_eV_per_atom_in_ranges_from_the_fermi_level": {"−1.5 to 0 eV": 0.35, "−0.3 to 0 eV": 0.27, "0 to 0.3 eV": 0.2, "0 to 1.5 eV": 0.29}, "shares_at_the_fermi_level_percent": {"Ga 4p": 60, "Ca 3d": 18, "Ga 4s": 11, "Au 5d": 4, "the rest": 6}, "states_at_the_fermi_level_per_eV_per_atom_of_its_element": {"Ca 3d": 0.18, "Au 5d": 0.091, "Ga 4s": 0.033, "Ga 4p": 0.18}}, "ground_state": {"method": "r²SCAN", "program": "our DFT code", "energy_above_hull_meV_per_atom": 24, "magnetic_order": "none"}, "notes_on_the_results": {"notes": ["Within 1.5 eV of the Fermi level the density of states, per eV and atom and averaged over about 0.1 eV, is highest (0.59) at +1.30 eV. Within 1.5 eV of the Fermi level it is lowest (0.12) at +0.90 eV.", "The remaining notes are on the crystal's structure and ground state.", "The crystal lies 24 meV per atom above another structure of this formula, one from the Materials Project in space group P4mm."]}, "run_times": {"this_property": ["Our DFT code, r²SCAN single point with density of states, 2 runs (10 atoms, 256 k-points, 1,536-point k-mesh for the density of states): 26 to 30 s each on 16 vCPUs (AMD EPYC).", "Of these, the runs added for the analysis of the shells (methods run: r²SCAN) used 8.0 vCPU-minutes.", "Of these, the runs added for the analysis of the Fermi level (methods run: r²SCAN) used 6.9 vCPU-minutes.", "A calculation may also rest on runs that weren't added for it."]}}